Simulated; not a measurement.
{"formula": "C17H15ClN2O5", "space_group": "P-1", "property": "band gap", "method": {"name": "HSE06, without phonons or spin–orbit coupling, but for the values that name the coupling", "program": "dft", "known_error": ""}, "notes": ["Coordinates of k are in the reciprocal axes of the conventional cell."], "structure": {"cell": {"a": 6.984, "b": 7.641, "c": 15.925, "alpha": 84.17, "beta": 83.4, "gamma": 66.06}, "sites": [["C", "2i", 0.0648, 0.4158, 0.171], ["C", "2i", 0.065, 0.7145, 0.3366], ["C", "2i", 0.0718, 0.2372, 0.2042], ["C", "2i", 0.0928, 0.509, 0.6131], ["C", "2i", 0.1014, 0.9779, 0.7248], ["C", "2i", 0.0963, 0.3548, 0.415], ["C", "2i", 0.106, 0.798, 0.7661], ["C", "2i", 0.1106, 0.3332, 0.6516], ["C", "2i", 0.1127, 0.1624, 0.4519], ["C", "2i", 0.1356, 0.4353, 0.8332], ["C", "2i", 0.2356, 0.1646, 0.9304], ["C", "2i", 0.2541, 0.5834, 0.367], ["C", "2i", 0.2597, 0.9609, 0.9392], ["C", "2i", 0.2665, 0.4086, 0.4055], ["C", "2i", 0.2661, 0.5726, 0.087], ["C", "2i", 0.3019, 0.6457, 0.7739], ["C", "2i", 0.3156, 0.4672, 0.8071], ["H", "2i", 0.0415, 0.8438, 0.5405], ["H", "2i", 0.1123, 0.9522, 0.9282], ["H", "2i", 0.1778, 0.1303, 0.5135], ["H", "2i", 0.1808, 0.5792, 0.0326], ["H", "2i", 0.2168, 0.0498, 0.4106], ["H", "2i", 0.2288, 0.5456, 0.6049], ["H", "2i", 0.2563, 0.9823, 0.7116], ["H", "2i", 0.2107, 0.7112, 0.1145], ["H", "2i", 0.2606, 0.235, 0.6734], ["H", "2i", 0.3093, 0.9002, 1.0016], ["H", "2i", 0.3889, 0.6213, 0.36], ["H", "2i", 0.3783, 0.8802, 0.8909], ["H", "2i", 0.4331, 0.5242, 0.0675], ["H", "2i", 0.4431, 0.6685, 0.7517], ["H", "2i", 0.4659, 0.3463, 0.8103], ["O", "2i", 0.1532, 0.2498, 0.855], ["O", "2i", 0.2503, 0.4289, 0.1497], ["O", "2i", 0.2754, 0.2505, 0.9803], ["O", "2i", 0.3285, 0.9685, 0.1477], ["O", "2i", 0.3996, 0.0777, 0.2551], ["N", "2i", 0.0691, 0.8845, 0.2962], ["N", "2i", 0.2819, 0.0809, 0.2034], ["Cl", "2i", 0.4962, 0.7499, 0.5563]], "relaxed_in": "r²SCAN+rVV10", "starting_structure": "a measured one from the Crystallography Open Database"}, "values": {"band_gap_eV": 2.79, "gap_type": "direct", "valence_top_at": "zone-boundary point k = (0, 0.5, 0)", "conduction_bottom_at": "zone-boundary point k = (0, 0.5, 0)", "least_direct_gap_eV": 2.79, "band_gap_with_spin_orbit_eV": 2.79}, "ground_state": {"method": "r²SCAN+rVV10", "program": "dft", "energy_above_hull_meV_per_atom": 360, "band_gap_eV": 1.93, "magnetic_order": "none"}, "notes_on_the_results": {"notes": ["Spin–orbit coupling doesn't change the gap in r²SCAN on this structure, and so is taken not to change HSE06's.", "The remaining notes are on the crystal's structure and ground state.", "Its volume ends 9% smaller and its cell's c ends 8% shorter than in the measured structure from which it began. The calculation leaves out thermal and zero-point expansion."]}, "run_times": {"this_property": ["HSE06 single point with band energies (80 atoms, 12 k-points, bands at 6 k-points): 68 s on 32 vCPUs (Intel Xeon).", "r²SCAN single point, 2 runs (80 atoms): 13 s (18 k-points) and 18 s (60 k-points) on 16 vCPUs.", "r²SCAN single point with band energies, 2 runs (80 atoms, 18 k-points): 23 s (bands at 15 k-points) and 26 s (bands at 72 k-points) on 16 vCPUs.", "r²SCAN+SOC single point with band energies (80 atoms, 18 k-points, with a search for the band edges over many further k-points): 51 s on 16 vCPUs (Intel Xeon).", "Together these used 71 vCPU-minutes.", "Of these, the runs added for a study of the band edges with spin–orbit coupling (methods run: r²SCAN, r²SCAN+SOC) used 35 vCPU-minutes.", "A calculation may also rest on runs that weren't added for it."]}}